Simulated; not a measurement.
{"material": "amorphous SiO₂/largely crystalline HfO₂ with an oxide layer of 75% Sr and 25% Nd", "family": "dipole layers between amorphous silica and largely crystalline hafnia", "design": {"dopant": "Nd", "codopant": "Sr", "share": 75}, "added_cations_1e14_per_cm2": {"Nd": 1.81, "Sr": 5.44}, "method": "Learned potentials made this structure. NEP89 quenched the two films, and PET-MAD relaxed them, and then, with every mass set to 25 u, melted the middle of the stack at 5000 K, held it at 3200 K for 4.5 ps, cooled it to 1400 K in 9 ps and then to 100 K, and relaxed it. r²SCAN in our DFT code at 500 eV (PAW, Γ point, dipole correction) then relaxed it for up to 12 steps, towards 0.12 eV/Å. Atoms tagged 0 stayed where the potentials put them, and those tagged 2 moved as one body. The undoped stacks' and crystalline oxides' values were calculated beforehand in our DFT code, with the same PAW files. A threshold shift is the vacuum step of a blank, which is the same stack with a layer of HfO₂, less this stack's. The learned potential is poor for open 4f shells, so it melted La in place of Nd, and only the DFT relaxation tells the two apart. There Nd is trivalent, with its 4f electrons held in the core, so their levels are left out of the gap.", "check_against_measurements": "This method missed its check: for six elements, differences between mean shifts were 0.32 V off, where 0.25 was allowed and predicting no change gives 0.44. That supports a large change's direction, and not its size. The other quantities are unchecked. No measured shift was compared for Nd. Measured with Sr alone, in other stacks: the most negative of five caps of unknown dose (Kirsch et al., Applied Physics Letters, 2008), whose shifts were 0.25 to 0.6 V in size (Sivasubramani et al., VLSI Symposium 2007).", "limits": "There is no silicon channel, gate metal or fixed charge, and the layer was put at the interface by hand. The potentials have no explicit long-range electrostatics. PET-MAD's energies favour large dipoles more than r²SCAN's do, so it probably exaggerates differences between layers. The slab's free faces can set its gap. The melt's height is fixed by an assumed volume for each oxide, which the added thickness mostly repeats.", "note": "This is one small glass. Its step scatters from glass to glass by 0.6 to 1.2 V, depending on the layer, so only the mean of many is a prediction. A state's shares are as our DFT code divides it among the atoms, and another division would give other shares.", "caution": "Some of these results are doubtful; see the notes after them.", "zero_of_the_shifts": "The blank only adds HfO₂ to HfO₂, which should shift nothing, yet its vacuum step lies 0.26 ± 0.05 V from that of the stack with no layer, for an unknown cause. So the zero of these shifts is unsure by about that much, and those from the blank were mostly more negative than the measured ones.", "threshold_shift_of_all_cells_V": {"mean": -0.955, "standard_error": 0.083, "cells": 128, "mean_from_the_stack_with_no_layer": -0.69}, "r2SCAN": {"vacuum_step_hafnia_less_silica_eV": -0.529, "slab_gap_eV": 4.418, "highest_filled_state_shares": {"Si": 0.0, "O": 0.92, "Hf": 0.04, "Sr": 0.04, "Nd": 0.0}, "lowest_empty_state_shares": {"Si": 0.07, "O": 0.61, "Hf": 0.19, "Sr": 0.11, "Nd": 0.02}, "threshold_shift_V": -0.979, "largest_force_left_eV_per_angstrom": 0.102, "dopants": {"Nd": {"effective_coordination_number": 4.89, "oxygen_bond_angstrom": 2.395, "share_of_its_oxygens_on_Si": 0.9, "share_of_its_oxygens_on_Hf": 0.2}, "Sr": {"effective_coordination_number": 4.63, "oxygen_bond_angstrom": 2.483, "share_of_its_oxygens_on_Si": 0.64, "share_of_its_oxygens_on_Hf": 0.4}}, "Si_O_Si_bridges": 39, "oxygens_on_one_Si": 18, "O_O_bonds": 0}, "structure_from_the_learned_potentials": {"cell_angstrom": [10.5, 10.5, 29.0], "elements": "Si O O O O O O Si O Si O O Si O Si Si O O O O O O O Si O Si Si Si O Si O O Si O Si O O O Si Si O O O O O O Si Si O O O O O O Si Si O O O O O Si Si O O O O Si O Si O Si O Hf Hf O Hf Hf Hf O O Hf Hf O O Hf Hf O Hf O O O O O O O Hf O Hf Hf O O O Hf O O O O O O Hf O O Hf O O O Hf O O O Hf O O O Hf O Hf O O O O O O O Hf Hf O Hf Hf O O O O O Sr Sr Sr O Sr Sr O O Nd O O O Nd O O Sr", "tags": "00010101010100010110011010101001110000010110100111100011001011001011111012222121222122121121212221111221221122111111122222211221112121211221211111111111111111111", "positions_angstrom": [[4.192, 7.309, 6.247], [10.113, 2.678, 6.923], [5.676, 0.878, 5.125], [3.515, 4.95, 12.278], [7.445, 2.252, 6.631], [2.29, 6.88, 10.968], [2.158, 2.069, 6.402], [5.294, 10.109, 10.741], [2.629, 6.923, 6.02], [6.454, 0.386, 13.366], [1.363, 6.406, 8.348], [1.214, 5.693, 13.152], [7.486, 5.762, 8.582], [6.693, 7.176, 8.469], [5.198, 10.013, 5.944], [7.964, 0.368, 9.696], [8.448, 8.192, 6.381], [7.513, 5.284, 10.13], [6.52, 6.242, 12.405], [10.499, 6.681, 5.98], [5.989, 3.708, 5.258], [3.474, 2.965, 10.539], [0.058, 5.567, 10.76], [3.377, 1.341, 7.198], [7.106, 1.808, 13.052], [1.363, 6.176, 6.72], [8.418, 10.227, 15.486], [5.959, 2.256, 6.008], [9.893, 9.895, 14.986], [1.162, 3.162, 7.084], [6.44, 9.789, 6.966], [7.218, 6.474, 16.107], [0.952, 6.791, 9.954], [8.766, 0.292, 11.051], [8.837, 1.728, 7.228], [5.156, 6.067, 5.888], [8.263, 9.516, 8.784], [6.666, 4.734, 7.628], [5.213, 7.354, 9.086], [6.348, 5.139, 16.389], [4.788, 8.552, 5.341], [4.194, 2.658, 13.234], [5.014, 6.046, 10.036], [4.737, 2.256, 7.108], [6.345, 0.53, 9.839], [1.644, 3.34, 8.639], [6.424, 5.077, 6.034], [3.898, 1.6, 14.497], [2.494, 0.852, 14.304], [6.165, 9.835, 12.127], [5.102, 0.482, 14.277], [8.926, 6.031, 7.898], [8.643, 1.626, 8.836], [3.774, 10.405, 6.614], [4.13, 3.533, 11.884], [6.13, 5.455, 11.081], [4.245, 7.67, 7.845], [7.83, 5.786, 5.533], [5.28, 8.627, 10.057], [1.404, 4.589, 6.397], [3.338, 7.266, 13.517], [10.218, 5.634, 12.416], [8.938, 6.659, 6.388], [8.978, 0.225, 6.616], [8.114, 1.195, 16.079], [2.813, 1.052, 8.695], [0.159, 8.146, 10.145], [2.28, 2.22, 9.718], [1.199, 1.673, 10.754], [2.619, 6.278, 12.47], [5.715, 3.921, 11.519], [8.029, 9.513, 7.174], [2.738, 6.937, 18.262], [9.606, 1.459, 23.448], [4.358, 9.292, 22.347], [0.86, 7.853, 23.871], [6.107, 1.457, 23.448], [0.923, 2.892, 18.605], [9.606, 6.708, 23.447], [4.316, 9.547, 20.224], [2.608, 8.176, 22.054], [7.856, 9.295, 22.35], [2.608, 6.705, 23.444], [5.473, 4.803, 17.753], [0.854, 5.413, 23.814], [0.857, 4.042, 22.345], [9.637, 5.399, 19.684], [7.852, 5.415, 23.82], [2.642, 0.32, 19.729], [0.905, 9.475, 20.236], [7.858, 2.607, 23.874], [6.167, 2.15, 18.116], [6.108, 2.928, 22.059], [4.325, 6.756, 20.072], [7.858, 7.857, 23.875], [4.357, 7.854, 23.873], [7.856, 4.045, 22.348], [0.876, 4.187, 20.204], [7.847, 8.507, 18.372], [6.142, 0.609, 19.658], [4.548, 7.862, 16.498], [2.607, 2.925, 22.053], [4.355, 2.604, 23.873], [4.43, 8.214, 18.547], [7.852, 0.166, 23.823], [9.595, 0.206, 21.863], [4.335, 4.19, 20.118], [10.087, 1.538, 17.858], [0.86, 2.604, 23.872], [2.603, 0.201, 21.862], [2.656, 5.561, 19.726], [6.386, 7.19, 18.801], [2.541, 4.212, 18.074], [4.214, 2.81, 17.941], [2.443, 1.634, 17.981], [5.345, 5.168, 15.086], [0.916, 1.528, 20.08], [0.858, 9.292, 22.346], [9.606, 8.18, 22.059], [6.102, 0.205, 21.863], [0.854, 0.163, 23.815], [4.357, 4.043, 22.346], [2.604, 5.451, 21.861], [7.928, 9.535, 20.166], [9.206, 6.961, 18.53], [6.108, 6.706, 23.447], [6.101, 5.454, 21.861], [5.908, 5.48, 19.75], [4.31, 1.543, 19.632], [0.851, 6.616, 19.894], [4.358, 0.163, 23.818], [2.579, 9.443, 18.242], [6.108, 8.178, 22.059], [8.063, 1.515, 19.506], [9.595, 5.455, 21.862], [8.172, 2.468, 17.613], [9.747, 0.333, 19.708], [9.607, 2.93, 22.059], [2.607, 1.456, 23.446], [0.901, 8.079, 18.504], [4.357, 5.412, 23.817], [0.927, 7.728, 16.546], [7.772, 4.649, 20.143], [9.663, 4.014, 18.177], [9.351, 4.3, 12.787], [1.295, 0.011, 16.261], [2.782, 6.211, 15.982], [9.608, 2.697, 10.958], [9.808, 9.46, 18.247], [9.467, 7.349, 15.381], [1.86, 10.164, 12.039], [7.416, 9.872, 14.202], [3.885, 0.164, 11.116], [5.639, 7.692, 14.624], [9.454, 6.943, 12.936], [4.122, 2.371, 15.93], [7.406, 3.877, 16.207], [7.106, 3.929, 13.76], [6.027, 9.711, 18.288], [7.898, 9.0, 16.432], [8.524, 8.3, 11.241]]}, "structure_after_r2SCAN": {"cell_angstrom": [10.5, 10.5, 29.0], "elements": "Si O O O O O O Si O Si O O Si O Si Si O O O O O O O Si O Si Si Si O Si O O Si O Si O O O Si Si O O O O O O Si Si O O O O O O Si Si O O O O O Si Si O O O O Si O Si O Si O Hf Hf O Hf Hf Hf O O Hf Hf O O Hf Hf O Hf O O O O O O O Hf O Hf Hf O O O Hf O O O O O O Hf O O Hf O O O Hf O O O Hf O O O Hf O Hf O O O O O O O Hf Hf O Hf Hf O O O O O Sr Sr Sr O Sr Sr O O Nd O O O Nd O O Sr", "tags": "00010101010100010110011010101001110000010110100111100011001011001011111012222121222122121121212221111221221122111111122222211221112121211221211111111111111111111", "positions_angstrom": [[4.192, 7.309, 6.247], [10.113, 2.678, 6.923], [5.676, 0.878, 5.125], [3.465, 4.756, 12.303], [7.445, 2.252, 6.631], [2.457, 6.781, 10.86], [2.158, 2.069, 6.402], [5.295, 10.125, 10.661], [2.629, 6.923, 6.02], [6.762, 0.331, 13.135], [1.363, 6.406, 8.348], [1.301, 5.828, 13.081], [7.486, 5.762, 8.582], [6.693, 7.176, 8.469], [5.198, 10.013, 5.944], [7.948, 0.37, 9.671], [8.448, 8.192, 6.381], [7.563, 5.264, 10.107], [6.628, 6.297, 12.307], [10.499, 6.681, 5.98], [5.989, 3.708, 5.258], [3.599, 2.978, 10.404], [0.159, 5.573, 10.683], [3.377, 1.341, 7.198], [7.369, 1.767, 12.779], [1.363, 6.176, 6.72], [8.858, 10.009, 15.013], [5.959, 2.256, 6.008], [10.324, 9.697, 14.464], [1.162, 3.162, 7.084], [6.44, 9.789, 6.966], [7.541, 6.308, 15.818], [1.062, 6.8, 9.942], [8.794, 0.261, 10.996], [8.837, 1.728, 7.228], [5.156, 6.067, 5.888], [8.263, 9.516, 8.784], [6.666, 4.734, 7.628], [5.213, 7.354, 9.086], [6.673, 4.966, 16.058], [4.788, 8.552, 5.341], [4.433, 2.461, 13.025], [5.035, 6.038, 10.027], [4.737, 2.256, 7.108], [6.335, 0.558, 9.752], [1.644, 3.34, 8.639], [6.424, 5.077, 6.034], [4.228, 1.428, 14.304], [2.865, 0.617, 14.119], [6.257, 9.801, 11.957], [5.522, 0.399, 14.185], [8.926, 6.031, 7.898], [8.643, 1.626, 8.836], [3.774, 10.405, 6.614], [4.235, 3.452, 11.795], [6.187, 5.475, 11.032], [4.245, 7.67, 7.845], [7.83, 5.786, 5.533], [5.238, 8.641, 10.006], [1.404, 4.589, 6.397], [3.641, 7.156, 13.332], [10.331, 5.619, 12.312], [8.938, 6.659, 6.388], [8.978, 0.225, 6.616], [8.536, 0.966, 15.639], [2.813, 1.052, 8.695], [0.351, 8.188, 10.244], [2.331, 2.236, 9.71], [1.302, 1.698, 10.797], [2.77, 6.219, 12.37], [5.792, 3.954, 11.475], [8.029, 9.513, 7.174], [3.099, 6.672, 17.902], [9.985, 1.148, 23.013], [4.737, 8.981, 21.912], [1.238, 7.542, 23.437], [6.486, 1.146, 23.014], [1.296, 2.598, 18.189], [9.985, 6.397, 23.012], [4.722, 9.269, 19.804], [2.987, 7.865, 21.62], [8.234, 8.984, 21.916], [2.986, 6.394, 23.009], [5.797, 4.592, 17.388], [1.232, 5.102, 23.379], [1.236, 3.731, 21.911], [10.003, 5.116, 19.238], [8.231, 5.104, 23.386], [3.032, 0.05, 19.323], [1.276, 9.182, 19.804], [8.237, 2.296, 23.439], [6.551, 1.906, 17.72], [6.486, 2.617, 21.624], [4.692, 6.454, 19.686], [8.237, 7.546, 23.44], [4.735, 7.543, 23.438], [8.234, 3.734, 21.914], [1.228, 3.892, 19.776], [8.208, 8.245, 17.908], [6.538, 0.32, 19.233], [4.894, 7.598, 16.179], [2.986, 2.614, 21.619], [4.734, 2.293, 23.438], [4.801, 7.929, 18.178], [8.231, -0.145, 23.388], [9.974, -0.105, 21.428], [4.711, 3.884, 19.667], [10.466, 1.254, 17.438], [1.238, 2.293, 23.437], [2.981, -0.11, 21.427], [3.01, 5.269, 19.316], [6.786, 6.936, 18.46], [2.876, 3.961, 17.671], [4.599, 2.592, 17.673], [2.846, 1.366, 17.632], [5.68, 5.034, 14.753], [1.278, 1.237, 19.672], [1.236, 8.981, 21.911], [9.984, 7.869, 21.624], [6.481, -0.106, 21.428], [1.232, -0.148, 23.381], [4.736, 3.732, 21.911], [2.982, 5.14, 21.426], [8.309, 9.239, 19.718], [9.596, 6.68, 18.058], [6.486, 6.394, 23.013], [6.48, 5.143, 21.426], [6.291, 5.224, 19.355], [4.715, 1.252, 19.278], [1.206, 6.318, 19.494], [4.736, -0.148, 23.384], [2.972, 9.169, 17.861], [6.487, 7.867, 21.624], [8.452, 1.233, 19.067], [9.973, 5.144, 21.427], [8.548, 2.216, 17.194], [10.12, 0.042, 19.276], [9.985, 2.618, 21.624], [2.986, 1.145, 23.011], [1.284, 7.799, 18.131], [4.735, 5.101, 23.382], [1.364, 7.527, 16.167], [8.15, 4.356, 19.698], [10.04, 3.742, 17.725], [9.556, 4.244, 12.718], [1.656, -0.315, 15.942], [3.2, 5.916, 15.636], [9.669, 2.549, 10.998], [10.177, 9.18, 17.801], [9.866, 7.004, 15.182], [1.874, 10.077, 11.976], [7.823, 9.743, 13.736], [3.904, 0.177, 11.069], [6.035, 7.58, 14.347], [9.448, 6.845, 12.817], [4.439, 2.287, 15.663], [7.727, 3.698, 15.835], [7.345, 3.869, 13.495], [6.424, 9.448, 17.838], [8.309, 8.78, 15.942], [8.628, 8.338, 11.245]]}, "notes_on_the_results": {"known_limit": "Where our DFT code holds a lanthanide's 4f shell in the core, it uses pslibrary's PAW files with an added f projector. That projector was set by agreement with VASP, so a repeat in VASP isn't wholly independent. "}, "run_times": ["melt and quench of 2 cells with the learned potential PET-MAD, 64 runs (161 atoms): 1,930 to 5,712 s each on 4 vCPUs (AMD EPYC, Intel Xeon).", "r²SCAN relaxation in our DFT code, 128 runs (161 atoms): 146 to 1,354 s each on 16 vCPUs (AMD EPYC, Intel Xeon).", "HSE06 single point in our DFT code, 4 runs (161 atoms): 535 to 1,103 s each on 16 vCPUs (AMD EPYC, Intel Xeon)."]}